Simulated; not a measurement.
{"formula": "Zr3NiPt2ZnGa2", "space_group": "Amm2", "property": "plasma frequency and Fermi velocity", "method": {"name": "r²SCAN", "program": "The DFT code and BoltzTraP2 26.3.1", "known_error": "In our tests on 28 metals, its plasma frequencies missed the measured ones by 13% in the median and were mostly too high, most of all in the magnets Fe and FeSn, at 1.7 and 2.6 times the measured."}, "notes": ["BoltzTraP2 interpolated the bands from 591 irreducible k-points. The sums over the Fermi surface are at 300 K, without spin–orbit coupling. The plasma frequency is Drude's, unscreened. All electrons are taken to have one mean free path λ, which isn't calculated. Correlations that make electrons heavier are left out."], "caution": "Some of these results are doubtful; see the notes after them.", "structure": {"cell": {"a": 3.438, "b": 12.354, "c": 7.145}, "sites": [["Zr", "2a", 0, 0, 0], ["Zr", "4d", 0, 0.1936, 0.4053], ["Ni", "2a", 0, 0, 0.6074], ["Pt", "4e", 0.5, 0.168, 0.1017], ["Zn", "2b", 0.5, 0, 0.3467], ["Ga", "4e", 0.5, 0.1255, 0.7286]], "relaxed_in": "r²SCAN", "starting_structure": "a calculated one from the Open Quantum Materials Database"}, "values": {"plasma_frequency_eV": 3.3, "rms_fermi_velocity_1e5_m_per_s": 4.35, "resistivity_times_mean_free_path_1e-16_ohm_m2": 22.7, "lowest_plasma_frequency_eV": 1.25, "highest_plasma_frequency_eV": 5.36, "resistivity_times_mean_free_path_along_best_axis_1e-16_ohm_m2": 9.54, "resistivity_times_mean_free_path_along_worst_axis_1e-16_ohm_m2": 85.5}, "ground_state": {"method": "r²SCAN", "program": "dft", "energy_above_hull_meV_per_atom": 8, "magnetic_order": "none"}, "notes_on_the_results": {"notes": ["The plasma frequency is 5.36 eV along a, 1.52 along c and 1.25 along b, with a root mean square of 3.30. On their own k-mesh, these sums have 0.37 states per eV and atom at the Fermi level.", "The resistivity times λ is 9.54 × 10⁻¹⁶ Ω m² along a, 64.8 along c and 85.5 along b, with a harmonic mean of 22.7.", "Its free electrons move almost only along one direction. Such a metal often opens a gap by a Peierls distortion, which needs a larger cell or less symmetry than the relaxation allows."]}, "run_times": {"this_property": ["r²SCAN single point with band energies (9 atoms, 288 k-points, bands at 92 k-points): 28 s on 4 vCPUs (AMD EPYC).", "r²SCAN single point with band energies, 4 runs (9 atoms, 288 k-points): from 15 s (bands at 228 k-points) to 24 s (bands at 591 k-points) on 16 vCPUs (AMD EPYC), summing to 83 s.", "BoltzTraP2, band interpolation and Boltzmann transport, 3 runs (9 atoms, 6 bands): from 4 s (92 irreducible k-points) to 7 s (591 irreducible k-points) on 4 vCPUs (AMD EPYC), summing to 15 s.", "Together these used 25 vCPU-minutes."]}}